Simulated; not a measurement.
{"formula": "Bi2NiMnO6", "space_group": "P2_1/c", "property": "magnetic ground state among collinear orders", "method": {"name": "r²SCAN+U (U = 2.4 eV on Ni and 1.7 eV on Mn)", "program": "dft", "known_error": "On oxides and halides with a U in our tests, it told rightly whether a magnet has a net moment or is an antiferromagnet in 158 of 184, missed measured ordered moments by 0.3 μB on average, and gave an order to 10 of 11 that really have none."}, "notes": ["The moments are spins alone, and a site's is that within a sphere whose radius is about 0.4 of its atom's shortest bond.", "The values with spin–orbit coupling rest on a further run, with no atom moved and the spins started along c. All the others leave it out.", "In our tests on oxides, the gap in r²SCAN with a U missed measured ones by 0.5 eV on average, and was about as often too wide as too narrow."], "caution": "Some of these results are doubtful; see the notes after them.", "values": {"magnetic_order": "ferromagnetic", "kind_of_order_is_decided_in_this_method": true, "net_moment_μB_per_formula_unit": 5.0, "magnetisation_T": 0.5, "site_moments_μB": {"Ni": 1.66, "Mn": 2.73}, "with_spin_orbit": {"sizes_of_spin_moments_μB": {"Ni": 1.66, "Mn": 2.73}, "net_spin_moment_μB_per_formula_unit": 4.99}, "without_it_on_the_same_k_points": {"sizes_of_spin_moments_μB": {"Ni": 1.66, "Mn": 2.73}, "net_spin_moment_μB_per_formula_unit": 5.0}, "list_of_orders": [{"order": "parallel spins", "energy_meV_per_magnetic_atom": 0}, {"order": "spins opposed in half of the Mn–Ni pairs at 3.85 Å, none at 3.88 Å and none of the Ni–Ni pairs at 5.36 Å", "energy_meV_per_magnetic_atom": 8.4}, {"order": "spins opposed in none of the Mn–Ni pairs at 3.85 Å, half at 3.88 Å and none of the Ni–Ni pairs at 5.36 Å", "energy_meV_per_magnetic_atom": 16.8}, {"order": "Mn opposed to Ni (spins opposed in all of the Mn–Ni pairs at 3.85 Å, all at 3.88 Å and none of the Ni–Ni pairs at 5.36 Å)", "energy_meV_per_magnetic_atom": 60}]}, "measured": ["Measured on Bi2NiMnO6 (monoclinic double perovskite, C2): saturation moment per atom 0.41 μB (ceramic, 5 K, magnetic hysteresis loop).", "Measured on Bi2NiMnO6 (C2): saturation moment per atom 0.4 μB (bulk).", "Measured on Bi2NiMnO6 (monoclinic rock-salt ordered double perovskite, C2): saturation moment per atom 0.41 μB (ceramic, 5 K, SQUID magnetometry)."], "structure": {"cell": {"a": 5.359, "b": 5.621, "c": 9.37, "beta": 124.76}, "sites": [["Bi", "4e", 0.2352, 0.0555, 0.7427], ["Ni", "2a", 0, 0, 0], ["Mn", "2d", 0.5, 0, 0.5], ["O", "4e", 0.1703, 0.1891, 0.4659], ["O", "4e", 0.2588, 0.7195, 0.4526], ["O", "4e", 0.3441, 0.0288, 0.2589]], "relaxed_in": "r²SCAN+U (U = 2.4 eV on Ni and 1.7 eV on Mn)", "starting_structure": "a calculated one from the Materials Project"}, "ground_state": {"method": "r²SCAN+U", "program": "dft", "energy_above_hull_meV_per_atom": 19}, "notes_on_the_results": {"notes": ["By their coarse meshes of k-points, the list's energies can be several meV off.", "The pairs that O bridges at over 140° are Mn–O–Ni at 3.85 Å (152°) and 3.88 Å (151 to 152°).", "This is the lowest state found from 19 collinear starts. The list's distances and energies, per Ni or Mn atom, are from rougher runs with fewer k-points, on the structure relaxed from parallel spins. With the two compared states relaxed and with the full k-points, the best other state of short period (spins opposed in all of the Mn–Ni pairs at 3.85 Å, none at 3.88 Å and none of Ni–Ni at 5.36 Å) lies 17.6 meV per Ni or Mn atom higher. An order that turns over less often, as with two layers up and two down, lies closer to parallel spins, at +7.4 meV per Ni or Mn atom with the full k-points, but isn't counted as the best other state. The list leaves out further states, from +17.8 up."]}}